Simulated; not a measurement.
{"formula": "MoSe2", "space_group": "P6_3/mmc", "property": "Seebeck coefficient against doping and temperature", "of": {"carriers": "electrons"}, "method": {"name": "Boltzmann equation at a constant relaxation time, on r²SCAN's bands with spin–orbit coupling and without rVV10", "program": "The DFT code and BoltzTraP2 26.3.1", "known_error": "In our only tests with gaps over 1 eV in r²SCAN, on three oxides and TiCoSb, whose gaps reach 2.2 eV, it fell short of all 14 measured coefficients, typically by a third. Our checks add no k-points between the lines that a note describes, so a value can occasionally be off by several times what they show, above all where many bands cross near an edge, as in a supercell."}, "notes": ["Each mass is that of one parabolic band with as many electrons and the same conductivity or Seebeck coefficient. Those are of the electrons alone, and count the undoped crystal's own among them.", "The values without an axis are for grains of all orientations side by side.", "While one sign of carrier conducts, the coefficient depends on how the relaxation time changes with energy, and not on its length. The second set of values has scattering in proportion to the density of states, which in doped crystals missed measurements by more, nearly always falling short, and sometimes had the wrong sign.", "Doping only moves the Fermi level in the static crystal's bands, which is crude at 10²¹ per cm³. Phonon drag and polarons are left out, and whether the crystal can be so doped or so heated isn't calculated.", "The remaining notes are on the crystal's structure and ground state.", "A real form can lie above another if it is made at high pressure or temperature. DFT can also misrank two forms, as r²SCAN puts rutile above anatase, and hcp Co above bcc."], "caution": "Some of these results are doubtful; see the notes after them.", "structure": {"cell": {"a": 3.309, "c": 13.224}, "sites": [["Mo", "2b", 0, 0, 0.25], ["Se", "4f", "1/3", "2/3", 0.1248]], "relaxed_in": "r²SCAN+rVV10", "starting_structure": "a calculated one from the Materials Project"}, "values": {"net_doping_per_cm3": [1e+18, 1e+19, 1e+20, 1e+21], "seebeck_coefficient_microvolt_per_K": {"300 K": [-626, -428, -242, -97], "600 K": [-734, -536, -340, -159], "900 K": [-634, -585, -389, -198]}, "seebeck_coefficient_with_scattering_by_density_of_states_microvolt_per_K": {"300 K": [-545, -348, -162, null], "600 K": [-655, -457, -263, -100], "900 K": [-159, -508, -323, -141]}, "seebeck_coefficient_by_axis_microvolt_per_K": {"a": {"300 K": [-634, -436, -249, -98], "600 K": [-736, -537, -341, -157], "900 K": [-623, -582, -386, -194]}, "c": {"300 K": [-612, -415, null, null], "600 K": [-730, -532, -337, null], "900 K": [-656, -590, -395, -208]}}, "conductivity_over_relaxation_time_1e18_per_ohm_m_s": {"300 K": [0.039, 0.39, 3.8, 33], "600 K": [0.033, 0.33, 3.2, 29], "900 K": [0.034, 0.28, 2.7, 25]}, "conductivity_over_relaxation_time_by_axis_1e18_per_ohm_m_s": {"a": {"300 K": [0.037, 0.37, 3.7, 34], "600 K": [0.033, 0.33, 3.2, 30], "900 K": [0.033, 0.27, 2.7, 25]}, "c": {"300 K": [0.043, 0.43, null, 31], "600 K": [0.033, 0.33, 3.3, 29], "900 K": [0.034, 0.28, 2.8, 26]}}, "undoped_seebeck_coefficient_microvolt_per_K": {"600 K": -146, "900 K": -62}, "undoped_seebeck_coefficient_with_scattering_by_density_of_states_microvolt_per_K": {"600 K": 640, "900 K": 466}, "undoped_seebeck_coefficient_by_axis_microvolt_per_K": {"a": {"600 K": -124, "900 K": -34}, "c": {"600 K": null, "900 K": null}}, "undoped_conductivity_over_relaxation_time_1e18_per_ohm_m_s": {"600 K": 0.00033, "900 K": 0.019}, "undoped_conductivity_over_relaxation_time_by_axis_1e18_per_ohm_m_s": {"a": {"600 K": 0.00033, "900 K": 0.019}, "c": {"600 K": 0.00032, "900 K": 0.018}}, "undoped_carriers_of_each_sign_per_cm3": {"600 K": 5300000000000000.0, "900 K": 3.4e+17}, "fermi_level_above_the_conduction_band_bottom_eV": {"300 K": [-0.12, -0.06, 0.01, 0.11], "600 K": [-0.31, -0.19, -0.06, 0.08], "900 K": [-0.51, -0.34, -0.16, 0.04]}, "conductivity_mass_in_electron_masses": {"300 K": [0.72, 0.72, 0.74, 0.85], "600 K": [0.86, 0.86, 0.87, 0.96], "900 K": [1.0, 1.0, 1.0, 1.1]}, "seebeck_mass_in_electron_masses": {"300 K": [2.8, 2.8, 2.9, 3.5], "600 K": [3.2, 3.2, 3.2, 3.3], "900 K": [3.2, 3.2, 3.2, 3.2]}, "highest_power_factor_over_relaxation_time_1e10_W_per_m_K2_s": {"300 K": 32, "600 K": 75, "900 K": 100}, "doping_at_that_power_factor_per_cm3": {"300 K": 6e+20, "600 K": 1e+21, "900 K": 1e+21}, "seebeck_coefficient_at_that_power_factor_microvolt_per_K": {"300 K": -124, "600 K": -159, "900 K": -198}, "gap_of_these_bands_eV": 1.07}, "ground_state": {"method": "r²SCAN+rVV10", "program": "dft", "energy_above_hull_meV_per_atom": 6, "magnetic_order": "none"}, "notes_on_the_results": {"notes": ["The undoped crystal's own electrons and holes change the coefficient by 10 μV/K or more up to 10¹⁸ per cm³ at 900 K, and the second set's often at heavier doping and lower temperature too. Those values hang on the gap, and on giving electrons and holes the same relaxation time. r²SCAN usually makes a gap too narrow. HSE06 gives these bands a gap of 1.46 eV.", "The bands have a gap of 1.07 eV, against a gap of 1.08 eV without spin–orbit coupling.", "The sums count the calculated bands' states within 1.2 eV of the band edges, with BoltzTraP2's limit on the Fermi function's argument (fd._FD_XMAX) set to 60. For the second set, our script finds the mean squared velocity at each energy in bins of 0.005 meV, on up to eight randomly shifted k-meshes.", "BoltzTraP2 interpolated the bands from 315 k-points that symmetry leaves distinct, and misses further points near the edges by about 1 meV. The crystal's lattice planes lie up to 13.2 Å apart, so each k-point near a band edge was put on a line of 12 across the zone, at right angles to those planes. As a check, the sums were repeated with lines of half as many, and with a Fourier series that is smoother from one line to the next, each time with other random shifts. That changes the given tables of Seebeck coefficients and conductivities by 5% or less, with a coefficient's size taken as at least 86 μV/K and at most 500. Any that it changes by over 5%, or doesn't give, is null, as is an axis's coefficient wherever its conductivity is. So is any mass or power factor that rests on one, or itself changes by over 10%, or whose best doping isn't settled.", "The undoped values hang on the gap, and the coefficient above all on the assumption that electrons and holes have the same relaxation time. At 600 and 900 K the two sets disagree even in its sign, so the bands alone don't settle it. At 600 K they hold only for a perfect crystal, since a real one's defects can outnumber so few carriers. At 300 K so few carriers cross the gap that they aren't given.", "The highest power factor is sought among the dopings of 10¹⁷ to 10²¹ per cm³ that give the coefficient the carriers' own sign, and leave the Fermi level within 0.5 eV of the gap. At 600 and 900 K it is still rising at one of those limits.", "The remaining notes are on the crystal's structure and ground state.", "The crystal lies 6 meV per atom above another structure of this formula, one from the Materials Project in space group R3m.", "At its size, the gap in r²SCAN+rVV10 is typically 20 to 40% too narrow, by our tests, and can be under half the real one."]}, "run_times": {"this_property": ["r²SCAN single point, 2 runs (6 atoms): 4 s (98 k-points) and 5 s (363 k-points) on 4 vCPUs (Intel Xeon).", "r²SCAN single point with band energies, 3 runs (6 atoms, 98 k-points): from 3 s (bands at 22 k-points) to 7 s (bands at 70 k-points) on 4 vCPUs (Intel Xeon 6975P-C), summing to 13 s.", "r²SCAN+SOC single point with band energies, 4 runs (6 atoms, 98 k-points): from 8 s (bands at 10 k-points) to 2.3 min (bands at 204 k-points) on 4 vCPUs (Intel Xeon), summing to 3.2 min.", "BoltzTraP2, band interpolation and Boltzmann transport, 3 runs (6 atoms, 8 bands): from 14 s (198 irreducible k-points) to 18 s (315 irreducible k-points) on 4 vCPUs (AMD EPYC), summing to 50 s.", "Together these used 18 vCPU-minutes."]}}